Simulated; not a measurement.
{"fragment": "Rh(C2H5)(PF3)2", "formula": "RhP2C2H5F6", "face": "Rh(111)", "about": "Part of a network of reactions for the thermal atomic layer deposition of Rh on itself. The slab was cut from the crystal at rev-vdW-DF2's lattice (a = 3.811 Å), and is 6.6 Å thick, with its lowest 50% of atoms held. In rev-vdW-DF2's tests of this slab with Cl, CO and an adatom, a finer k-mesh than the energies' moved an energy of adsorption by up to 0.01 eV (0.6%), a wider cell (where the site was the same) by 0.04 eV (2.1%), and more held layers by 0.06 eV (3.0%), where the percentages are of those energies' mean size. The clean slab has no moment in rev-vdW-DF2, but r²SCAN+rVV10 has a magnetic state that is 3 meV an atom lower, which isn't used.", "method": "Plane-wave PAW DFT. rev-vdW-DF2 made the structures and vibrations, from starts that learned potentials proposed, and r²SCAN+rVV10, optB88-vdW and RPBE are single points on those structures. optB88-vdW is close kin to rev-vdW-DF2, so their agreement shows little, and RPBE has no dispersion, so it binds large fragments too weakly. A star marks what is adsorbed. Each fragment is alone in its cell on a clean face, where a film that grows is crowded and rough. Energies are electronic, with no zero-point energy unless they say so. The slab is Rh100, with its lowest 50 atoms held, in a cell of 1.57 nm² by 25 Å, with a dipole correction. Its k-mesh is 2×2 shifted for structures and 3×3 for energies, which are extrapolated from a Gaussian smearing of 0.2 eV. Each energy had a search for lower electronic states. rev-vdW-DF2's also tested for a magnet, and the other methods have spin only where it found one. Free molecules and solids were relaxed in rev-vdW-DF2 too, in cells and meshes of their own, and each method has one cutoff for them and the slab. Atoms count as bonded within 1.22 times the sum of their covalent radii plus 0.1 Å, and hollows of different stacking aren't told apart. Wavenumbers are with the slab held still, so by the reduced mass the stretch of a bond to one of its atoms is too low, by up to about half where that atom is much the lighter.", "search": "The learned potential PET-MAD relaxed 112 starts, which were made by docking it at random sites. It then tried 96 changes to the lowest. Another learned potential relaxed 144 more starts. DFT relaxed 5 of the proposed structures.", "known_errors": ["Against 9 binding energies of H, O and small molecules on Ru, Rh and Ir, derived from measurements, the mean absolute error was 0.33 eV (29% of the mean size) in rev-vdW-DF2, 0.49 (43%) in r²SCAN+rVV10, 0.33 (29%) in optB88-vdW and 0.29 (25%) in RPBE. In rev-vdW-DF2, all of them were too strong. RPBE's error is mostly that of NH₃ and two alkanes, which it binds too weakly or not at all. In rev-vdW-DF2, 7 differences between them of over 0.2 eV (0.61 on average) were 25% off, and 100% had the right sign. So rev-vdW-DF2 missed our pass mark (0.2 eV and 25%, with differences under 50% off and 85% right in sign). Trends between faces are barely tested. No measured case had a halogen, a precursor or a large ligand, or was on Mo or a compound.", "In all 26 whole reactions that were checked against tabulated enthalpies (of metal halides, carbonyls and RuO₄), all four methods put the way from the gaseous precursor to the film too far uphill, by a mean 1.6 to 1.9 eV a molecule (47% to 57% of the mean size). Their spread doesn't show this error, and how it's shared among the steps is unknown.", "A random 75 early fragments were searched again, about three times as hard and from another seed. In rev-vdW-DF2 that found a state over 0.1 eV lower (3% of a mean formation energy) in 6 of them, by at most 0.8 eV. The larger ones among them had had about 50 to 65 starts on PET-MAD, where later ones have 112."], "first_starts_that_became_something_else_on_PET-MAD": {"Rh(C2H5)(PF2)F(PF3)*": 20, "Rh(C2H5)(PF2)(PF3)* + F*": 13, "Rh(PF3)2* + C2H5*": 7, "Rh(C2H5)(PF3)* + PF3*": 4, "others": 11}, "formation_energy_eV": {"reaction": "Rh(solid) + 2 CH4(g) + 6 HF(g) + 2 PH3(g) → Rh(C2H5)(PF3)2* + 7.5 H2(g)", "rev-vdW-DF2": -3.88, "r²SCAN+rVV10": -4.7, "optB88-vdW": -4.28, "RPBE": -1.26, "range": "3.44 eV, 97% of their mean size (0.82 eV without RPBE)", "signs": "agree"}, "in_rev-vdW-DF2": {"bonded": "Rh to 3 Rh; P to 1 Rh", "bonds_to_the_slab_Å": {"Rh1–Rh(s)": [2.5, 2.67, 2.88], "P10–Rh(s)": [2.18]}, "own_bonds_Å": {"Rh1–C2": 2.09, "C2–C5": 1.51, "Rh1–P10": 2.6, "F9–P10": 1.62, "P10–F11": 1.59, "P10–F12": 1.6, "Rh1–P14": 2.15, "F13–P14": 1.58, "P14–F15": 1.58, "P14–F16": 1.58}, "bader_charge_e": 0.06, "bader_charges_e": {"Rh1": 0.09, "C2": -0.11, "C5": 0.0, "F9": -0.8, "P10": 2.31, "F11": -0.8, "F12": -0.8, "F13": -0.8, "P14": 2.48, "F15": -0.79, "F16": -0.8}, "work_function_eV": {"clean": 5.42, "with_it": 5.27}, "d_band_centre_of_the_bonded_atoms_when_clean_eV": -1.77, "largest_move_of_a_slab_atom_Å": 0.28, "wavenumbers_cm-1": "26 37 42 52 56 61 74 79 92 95 122 143 163 175 189 197 199 215 237 271 312 346 359 376 467 489 496 674 680 758 788 811 820 828 845 912 987 1128 1189 1339 1378 1413 1424 2789 2894 2946 2993 3006", "poses_and_their_eV_above_it_on_the_structures_mesh": [["Rh to 3 Rh; P to 1 Rh", 0.0], ["Rh to 3 Rh; P to 1 Rh", 0.07], ["Rh to 3 Rh", 0.22], ["Rh to 3 Rh; P to 1 Rh (×2)", 0.34]], "structure_Å": "Rh1 0.00 0.00 2.16; C2 0.60 -1.74 3.14; H3 0.70 -2.52 2.36; H4 -0.10 -2.12 3.90; C5 1.94 -1.33 3.72; H6 1.85 -0.55 4.49; H7 2.41 -2.21 4.20; H8 2.64 -0.98 2.94; F9 1.09 4.04 2.60; P10 0.48 2.55 2.41; F11 -0.69 2.81 3.45; F12 1.59 1.93 3.38; F13 -2.93 0.99 3.21; P14 -1.75 -0.05 3.40; F15 -1.60 0.07 4.97; F16 -2.62 -1.37 3.38; Rh(s) -1.23 -0.19 -0.01; Rh(s) 1.57 -0.18 0.01; Rh(s) 0.19 2.17 0.28"}, "doubts": ["Some of these results are doubtful; see the notes after them."], "notes_on_the_results": {"doubts": ["In DFT 1 of its 5 starts didn't stay whole, and the lowest of those became Rh(C2H5)(PF3)* + PF3*, so this minimum may be a high and short-lived one, whose energy is no guide to how strongly the face binds it."]}, "run_times": ["a search for a fragment's poses with the learned potential PET-MAD (116 atoms): 1,093 s on 16 vCPUs (AMD EPYC).", "relaxations with a learned potential, and not DFT (116 atoms): 40 s on one shared H100.", "rev-vdW-DF2 relaxation of a slab, 6 runs (100 to 116 atoms): 59 to 3,172 s each on 16 vCPUs (AMD EPYC, Intel Xeon).", "rev-vdW-DF2 single point on a slab, with a search for lower electronic states, 3 runs (100 to 116 atoms): 37 to 1,150 s each on 16 vCPUs (AMD EPYC).", "r²SCAN+rVV10 single point on a slab, with a search for lower electronic states, 2 runs (100 to 116 atoms): 352 to 419 s each on 16 vCPUs (AMD EPYC).", "optB88-vdW single point on a slab, with a search for lower electronic states, 2 runs (100 to 116 atoms): 75 to 550 s each on 16 vCPUs (AMD EPYC, Intel Xeon).", "RPBE single point on a slab, with a search for lower electronic states, 2 runs (100 to 116 atoms): 57 to 101 s each on 16 vCPUs (AMD EPYC).", "rev-vdW-DF2 force constants of an adsorbate by finite differences in the DFT code, 3 runs (116 atoms): 1,098 to 1,411 s each on 16 vCPUs (AMD EPYC)."]}